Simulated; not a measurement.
{"formula": "Ba5In2Al2IrO13Cl", "space_group": "P6_3/mmc", "property": "Bader charges", "method": {"name": "r²SCAN, with Bader's analysis of the density", "program": "our DFT code", "known_error": "In our tests on over 100 crystals, our DFT code's and VASP's mean charges of an element differed by 0.01 e in the median, and by about 0.3 e at most, in perchlorates, where our DFT code's match a calculation with all the electrons."}, "notes": ["Sites are numbered by element in the order of the structure's list, and are given only where an element's atoms differ by 0.05 e or more.", "A Bader charge is not an oxidation state: in a salt it's usually smaller, and in an alloy it also counts how the atoms share the space.", "Our own script averages the atoms' charges, and gives any maximum of the density on a bond between two like atoms of a non-metal or metalloid to those atoms.", "The values leave out spin–orbit coupling.", "The remaining notes are on the crystal's structure and ground state.", "With spin–orbit coupling a gap in r²SCAN is usually too narrow, so it needn't be nearer the real one than the gap without.", "The magnetic orders were compared without spin–orbit coupling, which is strong on Ir, and can change which is lowest.", "r²SCAN can choose the wrong magnetic order, or give one to a crystal that really has none."], "caution": "The crystal's structure or ground state is in some doubt; see the notes after the results.", "values": {"mean_charges_e": {"Ba": 1.61, "In": 1.94, "Al": 2.56, "Ir": 1.91, "O": -1.4, "Cl": -0.81}, "charges_of_unlike_sites_e": {"O1": -1.7, "O2": -1.2, "O3": -1.54}, "mean_basin_volumes_Å3": {"Ba": 23.5, "In": 11.1, "Al": 3.5, "Ir": 10.9, "O": 14.7, "Cl": 28.8}}, "structure": {"cell": {"a": 5.874, "c": 25.231}, "sites": [["Ba", "2b", 0, 0, 0.25], ["Ba", "4f", "1/3", "2/3", 0.0399], ["Ba", "4f", "1/3", "2/3", 0.6307], ["In", "4e", 0, 0, 0.1122], ["Al", "4f", "1/3", "2/3", 0.1817], ["Ir", "2a", 0, 0, 0], ["O", "2c", "1/3", "2/3", 0.25], ["O", "12k", 0.1548, 0.3096, 0.5474], ["O", "12k", 0.1734, 0.3468, 0.1551], ["Cl", "2d", "1/3", "2/3", 0.75]], "relaxed_in": "r²SCAN", "starting_structure": "a measured one from the Crystallography Open Database"}, "ground_state": {"method": "r²SCAN", "program": "our DFT code", "energy_above_hull_meV_per_atom": 0, "magnetic_order": "antiferromagnetic"}, "notes_on_the_results": {"notes": ["The remaining notes are on the crystal's structure and ground state.", "The ground state's band edges weren't searched for again with spin–orbit coupling, so its gap with that may be too wide.", "Without a U, the gap in r²SCAN of a compound with moments on an open d shell can be several times too narrow.", "By the formula's charges, its Ir has four 5d electrons, and in an octahedron spin–orbit coupling usually leaves such an ion with no moment (J = 0). So the real crystal may well have no moments on Ir, and no order of them. In our tests K₂OsBr₆ and Ba₂YIrO₆ kept their moments even with the coupling, though both are really non-magnetic (Warzanowski et al., doi:10.1103/PhysRevB.108.125120, 2023; and Hammerath et al., arXiv:1707.06027, 2017)."]}, "run_times": {"this_property": ["Our DFT code, r²SCAN single point with Bader charges (96 atoms, 48 k-points, spin-polarised): 11 min on 16 vCPUs (AMD EPYC)."]}}